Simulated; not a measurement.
{"material": "amorphous SiO₂/largely crystalline HfO₂ with an oxide layer of 75% La and 25% Mg", "family": "dipole layers between amorphous silica and largely crystalline hafnia", "design": {"dopant": "La", "codopant": "Mg", "share": 25}, "added_cations_1e14_per_cm2": {"La": 5.44, "Mg": 1.81}, "method": "Learned potentials made this structure. NEP89 quenched the two films, and PET-MAD relaxed them, and then, with every mass set to 25 u, melted the middle of the stack at 5000 K, held it at 3200 K for 4.5 ps, cooled it to 1400 K in 9 ps and then to 100 K, and relaxed it. r²SCAN at 500 eV (PAW, Γ point, dipole correction) then relaxed it for up to 12 steps, towards 0.12 eV/Å. Atoms tagged 0 stayed where the potentials put them, and those tagged 2 moved as one body. The undoped stacks' and crystalline oxides' values were calculated beforehand in the DFT code, with the same PAW files. A threshold shift is the vacuum step of a blank, which is the same stack with a layer of HfO₂, less this stack's.", "check_against_measurements": "This method missed its check: for six elements, differences between mean shifts were 0.32 V off, where 0.25 was allowed and predicting no change gives 0.44. That supports a large change's direction, and not its size. The other quantities are unchecked.", "limits": "There is no silicon channel, gate metal or fixed charge, and the layer was put at the interface by hand. The potentials have no explicit long-range electrostatics. PET-MAD's energies favour large dipoles more than r²SCAN's do, so it probably exaggerates differences between layers. The slab's free faces can set its gap. The melt's height is fixed by an assumed volume for each oxide, which the added thickness mostly repeats.", "note": "This is one small glass. Its step scatters from glass to glass by 0.6 to 1.2 V, depending on the layer, so only the mean of many is a prediction. A state's shares are as the DFT code divides it among the atoms, and another division would give other shares.", "zero_of_the_shifts": "The blank only adds HfO₂ to HfO₂, which should shift nothing, yet its vacuum step lies 0.26 ± 0.05 V from that of the stack with no layer, for an unknown cause. So the zero of these shifts is unsure by about that much, and those from the blank were mostly more negative than the measured ones.", "threshold_shift_of_all_cells_V": {"mean": -0.544, "standard_error": 0.069, "cells": 126, "mean_from_the_stack_with_no_layer": -0.279}, "r2SCAN": {"vacuum_step_hafnia_less_silica_eV": -0.526, "slab_gap_eV": 4.323, "highest_filled_state_shares": {"Si": 0.0, "O": 0.91, "Hf": 0.01, "Mg": 0.01, "La": 0.07}, "lowest_empty_state_shares": {"Si": 0.03, "O": 0.42, "Hf": 0.08, "Mg": 0.02, "La": 0.45}, "threshold_shift_V": -1.315, "largest_force_left_eV_per_angstrom": 0.093, "dopants": {"La": {"effective_coordination_number": 5.72, "oxygen_bond_angstrom": 2.44, "share_of_its_oxygens_on_Si": 0.41, "share_of_its_oxygens_on_Hf": 0.66}, "Mg": {"effective_coordination_number": 4.24, "oxygen_bond_angstrom": 2.025, "share_of_its_oxygens_on_Si": 0.75, "share_of_its_oxygens_on_Hf": 0.25}}, "Si_O_Si_bridges": 42, "oxygens_on_one_Si": 12, "O_O_bonds": 0}, "structure_from_the_learned_potentials": {"cell_angstrom": [10.5, 10.5, 29.0], "elements": "Si O O O O Si Si O O O Si O Si O O Si Si O Si Si O O O O O O O Si O O Si O O O O O O O Si O Si Si O O Si O Si O O O O Si O O O O Si O O O Si O O Si O O Si O O Si Si Si O O O O Hf O O Hf Hf O O O O O Hf O O O O O Hf O O O Hf O O O O O O Hf O O Hf Hf Hf O O O O O Hf O O Hf Hf Hf O O Hf O O Hf O O O O Hf Hf O O Hf O Hf O Hf Hf O Hf Hf O O Mg La La O O O La Mg O La La O O O O O O La", "tags": "1111101001001000110101010100110100111100100110101001001000011110010110111121112112111211121211222122111121221212211111122222212121221122221222221111111111111111111", "positions_angstrom": [[6.856, 2.641, 12.228], [9.265, 7.16, 13.163], [4.16, 5.208, 12.466], [7.237, 9.961, 14.892], [7.204, 1.328, 13.144], [1.683, 9.349, 5.854], [9.216, 6.762, 9.568], [3.358, 4.165, 8.45], [4.925, 0.256, 5.612], [8.637, 7.92, 10.562], [9.61, 0.079, 6.039], [5.833, 0.377, 8.079], [3.957, 1.708, 11.343], [0.012, 7.313, 8.731], [5.95, 8.423, 5.283], [5.747, 9.278, 8.349], [8.856, 2.142, 9.853], [2.918, 2.274, 12.468], [7.364, 8.308, 6.127], [6.342, 6.451, 16.457], [2.105, 6.207, 7.698], [0.44, 4.291, 12.34], [8.967, 1.576, 5.861], [6.084, 9.509, 12.482], [4.511, 8.769, 7.403], [5.52, 9.004, 9.914], [7.072, 8.589, 7.71], [4.584, 9.181, 5.809], [9.31, 0.63, 10.298], [0.662, 1.152, 12.02], [1.116, 0.447, 8.16], [5.34, 2.423, 11.706], [8.209, 4.13, 6.551], [3.106, 8.949, 5.131], [0.214, 9.074, 11.642], [6.116, 2.985, 17.494], [7.751, 2.655, 10.899], [8.611, 9.601, 12.741], [8.014, 2.541, 6.783], [8.266, 6.064, 8.451], [9.288, 8.283, 12.033], [0.682, 6.831, 7.326], [0.907, 7.991, 6.248], [1.652, 0.469, 14.315], [4.946, 9.269, 11.392], [1.533, 2.036, 8.145], [7.248, 10.219, 13.315], [8.243, 2.182, 8.355], [1.478, 4.926, 9.956], [2.145, 10.183, 7.166], [6.48, 2.259, 6.375], [0.205, 0.06, 10.924], [10.131, 0.107, 7.596], [10.202, 5.732, 6.67], [7.11, 3.924, 13.169], [7.892, 6.78, 5.958], [8.597, 5.654, 6.902], [3.987, 2.076, 7.185], [8.492, 9.428, 5.719], [9.556, 5.6, 10.618], [1.596, 1.693, 13.232], [3.572, 6.368, 10.048], [10.131, 3.116, 10.015], [5.31, 1.259, 6.816], [0.48, 10.253, 5.16], [3.522, 1.995, 9.832], [3.064, 2.584, 8.383], [1.245, 10.432, 9.687], [2.092, 6.634, 12.464], [2.675, 5.5, 9.018], [3.505, 6.471, 11.702], [0.179, 4.453, 10.77], [1.718, 7.763, 17.866], [2.131, 10.346, 17.985], [1.923, 9.252, 22.055], [5.081, 2.948, 15.049], [7.117, 9.339, 18.418], [3.964, 7.797, 19.125], [8.921, 9.252, 22.053], [1.961, 6.571, 19.659], [0.334, 9.32, 18.311], [3.673, 8.926, 23.868], [0.648, 7.628, 15.143], [5.947, 5.657, 17.935], [10.435, 0.091, 19.844], [1.918, 1.28, 21.853], [0.376, 1.525, 15.802], [0.265, 5.4, 20.129], [3.693, 5.478, 20.23], [5.422, 4.001, 22.053], [8.869, 5.466, 18.424], [8.923, 4.004, 22.057], [5.412, 6.554, 19.801], [10.439, 5.051, 16.271], [3.672, 1.233, 23.808], [0.171, 6.485, 23.818], [3.674, 10.365, 22.337], [10.42, 2.777, 19.816], [7.172, 6.484, 23.813], [1.923, 4.004, 22.052], [7.098, 2.576, 19.965], [7.152, 10.5, 20.178], [9.204, 2.361, 15.178], [5.35, 1.289, 19.69], [0.175, 3.674, 23.867], [8.995, 8.308, 18.055], [5.422, 7.78, 23.443], [0.171, 10.367, 22.338], [7.283, 4.082, 18.641], [7.171, 3.674, 23.869], [5.325, 10.369, 18.037], [0.171, 8.928, 23.866], [8.92, 1.28, 21.857], [3.788, 0.171, 20.273], [10.483, 4.15, 18.312], [7.057, 5.305, 20.283], [7.092, 7.816, 19.79], [8.818, 1.486, 19.588], [9.011, 6.91, 19.77], [8.921, 7.78, 23.444], [8.923, 6.532, 21.859], [3.673, 6.484, 23.815], [5.421, 2.529, 23.443], [5.42, 1.279, 21.857], [0.172, 1.234, 23.81], [3.641, 9.131, 17.644], [7.17, 8.925, 23.868], [1.091, 2.58, 17.299], [5.42, 6.527, 21.86], [3.402, 8.52, 15.813], [8.922, 2.529, 23.443], [1.921, 7.781, 23.447], [8.171, 0.442, 17.886], [5.244, 5.802, 15.496], [0.172, 5.119, 22.344], [5.423, 9.251, 22.051], [3.673, 5.118, 22.342], [7.173, 1.233, 23.814], [1.498, 6.251, 16.313], [7.173, 5.116, 22.342], [1.921, 6.532, 21.862], [1.922, 2.529, 23.439], [7.173, 10.367, 22.34], [3.672, 3.675, 23.867], [7.802, 6.174, 15.769], [2.214, 4.685, 13.284], [9.352, 4.616, 14.203], [2.262, 8.623, 13.884], [4.152, 7.986, 11.973], [0.285, 7.908, 19.903], [1.156, 2.862, 14.26], [7.032, 1.745, 15.869], [5.344, 4.593, 13.933], [2.616, 5.211, 15.146], [2.012, 1.691, 19.539], [4.075, 3.88, 16.798], [4.052, 2.602, 19.006], [3.97, 0.071, 11.507], [6.328, 8.02, 16.955], [1.894, 5.185, 18.12], [8.802, 2.951, 17.938], [10.365, 10.168, 16.447], [8.91, 8.27, 15.449]]}, "structure_after_r2SCAN": {"cell_angstrom": [10.5, 10.5, 29.0], "elements": "Si O O O O Si Si O O O Si O Si O O Si Si O Si Si O O O O O O O Si O O Si O O O O O O O Si O Si Si O O Si O Si O O O O Si O O O O Si O O O Si O O Si O O Si O O Si Si Si O O O O Hf O O Hf Hf O O O O O Hf O O O O O Hf O O O Hf O O O O O O Hf O O Hf Hf Hf O O O O O Hf O O Hf Hf Hf O O Hf O O Hf O O O O Hf Hf O O Hf O Hf O Hf Hf O Hf Hf O O Mg La La O O O La Mg O La La O O O O O O La", "tags": "1111101001001000110101010100110100111100100110101001001000011110010110111121112112111211121211222122111121221212211111122222212121221122221222221111111111111111111", "positions_angstrom": [[6.852, 2.613, 12.162], [9.229, 7.072, 13.075], [4.094, 5.133, 12.357], [7.148, 9.983, 14.84], [7.276, 1.31, 13.045], [1.683, 9.349, 5.854], [9.212, 6.76, 9.559], [3.358, 4.165, 8.45], [4.925, 0.256, 5.612], [8.613, 7.919, 10.535], [9.61, 0.079, 6.039], [5.833, 0.377, 8.079], [3.964, 1.623, 11.294], [0.012, 7.313, 8.731], [5.95, 8.423, 5.283], [5.747, 9.278, 8.349], [8.868, 2.144, 9.839], [2.934, 2.206, 12.397], [7.364, 8.308, 6.127], [6.23, 6.438, 16.279], [2.105, 6.207, 7.698], [0.412, 4.255, 12.293], [8.967, 1.576, 5.861], [6.145, 9.501, 12.384], [4.511, 8.769, 7.403], [5.519, 8.954, 9.891], [7.072, 8.589, 7.71], [4.584, 9.181, 5.809], [9.279, 0.621, 10.293], [0.636, 1.149, 11.988], [1.116, 0.447, 8.16], [5.367, 2.311, 11.615], [8.209, 4.13, 6.551], [3.106, 8.949, 5.131], [0.189, 9.055, 11.606], [5.966, 2.94, 17.386], [7.78, 2.72, 10.863], [8.635, 9.53, 12.803], [8.014, 2.541, 6.783], [8.266, 6.064, 8.451], [9.282, 8.244, 12.005], [0.682, 6.831, 7.326], [0.907, 7.991, 6.248], [1.66, 0.435, 14.238], [4.961, 9.212, 11.371], [1.533, 2.036, 8.145], [7.256, 10.214, 13.27], [8.243, 2.182, 8.355], [1.489, 4.923, 9.951], [2.145, 10.183, 7.166], [6.48, 2.259, 6.375], [0.18, 0.049, 10.907], [10.131, 0.107, 7.596], [10.202, 5.732, 6.67], [7.035, 3.897, 13.108], [7.892, 6.78, 5.958], [8.597, 5.654, 6.902], [3.987, 2.076, 7.185], [8.492, 9.428, 5.719], [9.551, 5.579, 10.583], [1.613, 1.67, 13.178], [3.592, 6.394, 9.993], [10.161, 3.098, 9.958], [5.31, 1.259, 6.816], [0.48, 10.253, 5.16], [3.529, 1.933, 9.792], [3.064, 2.584, 8.383], [1.23, 10.418, 9.678], [2.067, 6.638, 12.349], [2.675, 5.5, 9.018], [3.496, 6.444, 11.641], [0.174, 4.436, 10.73], [1.631, 7.809, 17.711], [1.987, 10.411, 17.768], [1.799, 9.241, 21.853], [4.973, 2.916, 14.907], [7.002, 9.352, 18.233], [3.873, 7.82, 18.946], [8.798, 9.241, 21.851], [1.854, 6.589, 19.488], [0.227, 9.342, 18.14], [3.55, 8.915, 23.665], [0.593, 7.686, 15.009], [5.826, 5.648, 17.748], [10.318, 0.102, 19.667], [1.795, 1.269, 21.651], [0.327, 1.516, 15.682], [0.142, 5.416, 19.934], [3.575, 5.495, 20.035], [5.298, 3.99, 21.851], [8.736, 5.483, 18.248], [8.799, 3.993, 21.854], [5.298, 6.568, 19.61], [10.325, 5.117, 16.119], [3.548, 1.222, 23.605], [0.047, 6.474, 23.616], [3.55, 10.354, 22.135], [10.282, 2.8, 19.637], [7.049, 6.473, 23.611], [1.8, 3.993, 21.85], [6.988, 2.587, 19.81], [7.025, 10.501, 19.985], [9.175, 2.369, 15.042], [5.235, 1.319, 19.493], [0.051, 3.663, 23.664], [8.894, 8.323, 17.88], [5.298, 7.769, 23.241], [0.048, 10.356, 22.136], [7.154, 4.083, 18.475], [7.047, 3.664, 23.666], [5.234, 10.403, 17.834], [0.048, 8.917, 23.664], [8.796, 1.27, 21.654], [3.682, 0.156, 20.045], [10.356, 4.18, 18.143], [6.93, 5.307, 20.091], [6.974, 7.823, 19.593], [8.699, 1.499, 19.421], [8.895, 6.927, 19.584], [8.798, 7.77, 23.242], [8.8, 6.521, 21.657], [3.55, 6.473, 23.613], [5.298, 2.518, 23.241], [5.296, 1.268, 21.655], [0.048, 1.223, 23.608], [3.53, 9.202, 17.527], [7.047, 8.914, 23.666], [0.999, 2.622, 17.154], [5.296, 6.516, 21.658], [3.387, 8.583, 15.705], [8.798, 2.518, 23.24], [1.798, 7.77, 23.245], [8.064, 0.456, 17.722], [5.13, 5.801, 15.318], [0.049, 5.108, 22.142], [5.299, 9.24, 21.849], [3.549, 5.107, 22.14], [7.049, 1.222, 23.612], [1.392, 6.294, 16.186], [7.049, 5.105, 22.139], [1.797, 6.521, 21.66], [1.799, 2.518, 23.237], [7.05, 10.356, 22.138], [3.548, 3.664, 23.665], [7.683, 6.119, 15.59], [2.153, 4.694, 13.215], [9.248, 4.634, 14.094], [2.265, 8.625, 13.784], [4.22, 7.911, 11.972], [0.168, 7.923, 19.728], [1.208, 2.844, 14.202], [6.988, 1.764, 15.774], [5.276, 4.555, 13.82], [2.527, 5.272, 15.039], [1.882, 1.705, 19.364], [3.925, 3.839, 16.633], [3.909, 2.638, 18.883], [3.95, -0.014, 11.474], [6.275, 8.003, 16.763], [1.776, 5.212, 17.957], [8.669, 2.97, 17.75], [10.225, 10.179, 16.282], [8.814, 8.247, 15.351]]}, "run_times": ["melt and quench of 2 cells with the learned potential PET-MAD, 64 runs (163 atoms): 2,056 to 5,463 s each on 4 vCPUs (AMD EPYC, Intel Xeon).", "r²SCAN relaxation, 126 runs (163 atoms): 130 to 1,142 s each on 16 vCPUs (AMD EPYC, Intel Xeon).", "HSE06 single point, 4 runs (163 atoms): 418 to 1,018 s each on 16 vCPUs (AMD EPYC, Intel Xeon)."]}